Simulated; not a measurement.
{"formula": "Cs3SiF7", "space_group": "P4/mbm", "property": "electric field gradients and quadrupole couplings", "method": {"name": "r²SCAN", "program": "dft", "known_error": "In our tests on 74 crystals, 83 quadrupole couplings of various elements lay typically 10% from the measured ones, and within 25% four times in five, though small ones can be far off."}, "notes": ["The gradients are for atoms at rest. Vzz is the tensor's principal value of largest size. A coupling is the size of eQVzz/h, for the isotope's tabulated quadrupole moment Q (Stone, IAEA, INDC(NDS)-0833, 2021). A site's number counts its element's sites in the structure's order.", "The remaining notes are on the crystal's structure and ground state.", "The gap of a halide in r²SCAN is typically 25 to 35% too narrow, by our tests."], "structure": {"cell": {"a": 8.256, "c": 6.175}, "sites": [["Cs", "2a", 0, 0, 0], ["Cs", "4h", 0.1935, 0.6935, 0.5], ["Si", "2d", 0, 0.5, 0], ["F", "2b", 0, 0, 0.5], ["F", "4g", 0.1452, 0.6452, 0], ["F", "8k", 0.3973, 0.8973, 0.1953]], "relaxed_in": "r²SCAN", "starting_structure": "a measured one from the Crystallography Open Database"}, "values": {"sites": {"Cs1": {"Vzz_1e21_V_per_m2": -2.46, "asymmetry": 0.0, "Vzz_axis": "along c (towards a neighbouring F)", "isotope": "133Cs", "quadrupole_coupling_size_MHz": 0.204, "highest_NQR_line_MHz": 0.044}, "Cs2": {"Vzz_1e21_V_per_m2": 3.27, "asymmetry": 0.7, "Vzz_axis": "at right angles to c", "isotope": "133Cs", "quadrupole_coupling_size_MHz": 0.271, "highest_NQR_line_MHz": 0.055}, "Si": {"Vzz_1e21_V_per_m2": -0.24, "asymmetry": 0.5}, "F1": {"Vzz_1e21_V_per_m2": 0.5, "asymmetry": 0.0}, "F2": {"Vzz_1e21_V_per_m2": 11.1, "asymmetry": 0.0}, "F3": {"Vzz_1e21_V_per_m2": 11.5, "asymmetry": 0.05}}}, "ground_state": {"method": "r²SCAN", "program": "dft", "energy_above_hull_meV_per_atom": 0, "magnetic_order": "none"}, "run_times": {"this_property": ["r²SCAN single point with electric field gradients (22 atoms, 96 k-points): 24 s on 4 vCPUs (AMD EPYC)."]}}